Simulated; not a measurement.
{"formula": "Rb2KHoF6", "space_group": "P2_1/c", "property": "band gap", "method": {"name": "HSE06, without phonons or spin–orbit coupling", "program": "our DFT code"}, "notes": ["Real 4f levels can lie within the gap, and absorb light below it.", "Coordinates of k are in the reciprocal axes of the conventional cell.", "The remaining notes are on the crystal's structure and ground state.", "Ho is calculated as trivalent, with its 4f electrons held in the core, so their moment and levels are left out. Its PAW file is pslibrary's, regenerated with an added f projector that was set by agreement with VASP."], "values": {"band_gap_eV": 8.62, "gap_type": "indirect", "valence_top_at": "zone-boundary point k = (0, 0.5, 0.5)", "conduction_bottom_at": "Γ", "least_direct_gap_eV": 8.67, "least_direct_gap_at": "Γ"}, "structure": {"cell": {"a": 6.458, "b": 6.621, "c": 11.185, "beta": 124.97}, "sites": [["Rb", "4e", 0.2357, 0.0447, 0.7485], ["K", "2a", 0, 0, 0], ["Ho", "2d", 0.5, 0, 0.5], ["F", "4e", 0.1911, 0.1859, 0.4591], ["F", "4e", 0.2656, 0.7356, 0.4471], ["F", "4e", 0.3628, 0.0358, 0.2743]], "relaxed_in": "r²SCAN", "starting_structure": "a calculated one from the Open Quantum Materials Database"}, "ground_state": {"method": "r²SCAN", "program": "our DFT code", "energy_above_hull_meV_per_atom": 0, "band_gap_eV": 7.33, "magnetic_order_without_4f_moments": "none"}, "notes_on_the_results": {"on_the_method": {"known_error": "In our tests on 19 halides to which it gave over 6 eV, HSE06 was 2 eV narrower than the measured gap on average."}}, "run_times": {"this_property": ["Our DFT code, HSE06 single point with band energies (20 atoms, 18 k-points, bands at 6 k-points): 82 s on 16 vCPUs (AMD EPYC)."]}}